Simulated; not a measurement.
{"formula": "Tl3Cu2F7", "space_group": "I4/mmm", "property": "electric field gradients and quadrupole couplings", "method": {"name": "r²SCAN+U (U = 3 eV on Cu)", "program": "dft", "known_error": "In our tests on 74 crystals, none a known magnet or with a U, 83 quadrupole couplings lay typically 10% from the measured ones, but small ones can be far off, and in four salts with nearly degenerate d orbitals Fe's Mössbauer splittings were mostly 1.6 to 3 times too large."}, "notes": ["The gradients are for atoms at rest. Vzz is the tensor's principal value of largest size. A coupling is the size of eQVzz/h, for the isotope's tabulated quadrupole moment Q (Stone, IAEA, INDC(NDS)-0833, 2021). A site's number counts its element's sites in the structure's order.", "Spin–orbit coupling is left out, which can move the gradients at and beside Tl. In our tests it moved some heavy elements' by next to nothing, and Bi's in Bi₂Se₃ by over half.", "We haven't compared a gradient at Tl1 and Tl2 with measurement, so the known error doesn't cover it.", "The gradients are those of the magnetic state, whose order, uneven filling of the orbitals or slight distortion can give a site a gradient or an asymmetry that the structure's symmetry forbids. Where it makes a site's atoms differ, the largest is given. An NQR line leaves out the hyperfine field of that order, which would split it.", "The remaining notes are on the crystal's structure and ground state.", "In our tests on five chlorides and bromides, the gap in r²SCAN with a U was up to 1.5 eV too narrow. We have tested no fluoride, whose gap may be several eV too narrow.", "r²SCAN+U can choose the wrong magnetic order, or give one to a crystal that really has none.", "Where Cu is beyond divalent, the gap and the moments can be false: r²SCAN with a U gave both to LaCuO₃, whose films are paramagnetic metals (Wang et al., arXiv:2504.07369, 2025)."], "caution": "The crystal's structure or ground state is in some doubt; see the notes after the results.", "structure": {"cell": {"a": 4.207, "c": 21.294}, "sites": [["Tl", "2a", 0, 0, 0], ["Tl", "4e", 0, 0, 0.1815], ["Cu", "4e", 0, 0, 0.4085], ["F", "2b", 0, 0, 0.5], ["F", "4e", 0, 0, 0.3207], ["F", "8g", 0, 0.5, 0.0926]], "relaxed_in": "r²SCAN+U (U = 3 eV on Cu)", "starting_structure": "a calculated one from the Alexandria database"}, "values": {"sites": {"Tl1": {"Vzz_1e21_V_per_m2": -1.52, "asymmetry": 0.0}, "Tl2": {"Vzz_1e21_V_per_m2": -0.99, "asymmetry": 0.0}, "Cu": {"Vzz_1e21_V_per_m2": 28.5, "asymmetry": 0.0, "Vzz_axis": "along c (towards a neighbouring F)", "isotope": "63Cu", "quadrupole_coupling_size_MHz": 152, "highest_NQR_line_MHz": 75.8}, "F1": {"Vzz_1e21_V_per_m2": 13.9, "asymmetry": 0.0}, "F2": {"Vzz_1e21_V_per_m2": 9.15, "asymmetry": 0.0}, "F3": {"Vzz_1e21_V_per_m2": 7.4, "asymmetry": 0.16}}}, "ground_state": {"method": "r²SCAN+U", "program": "dft", "energy_above_hull_meV_per_atom": 18, "magnetic_order": "antiferromagnetic"}, "notes_on_the_results": {"notes": ["By Löwdin's projections, Cu's d orbitals hold 9.16 electrons, and dxy + dx²−y² − (dxz + dyz)/2 − dz² is +0.80, with z along the axis of Vzz. These counts move charge from anions to cations, so they compare only between sites with like neighbours, and to about 0.03 electron. A positive imbalance makes Vzz more positive, but uneven p orbitals, which aren't counted, often outweigh it.", "The remaining notes are on the crystal's structure and ground state.", "The electrons with a U may settle in several states, and this is the lowest that a search found in this cell."]}, "run_times": {"this_property": ["r²SCAN+U single point with electric field gradients (24 atoms, 100 k-points, spin-polarised): 68 s on 16 vCPUs (Intel Xeon).", "r²SCAN+U single point (24 atoms, 100 k-points, spin-polarised): 66 s on 16 vCPUs (Intel Xeon).", "Together these used 36 vCPU-minutes."]}}